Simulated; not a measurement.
{"formula": "LaCuMgSe3", "space_group": "P2_1/m", "property": "Seebeck coefficient against doping and temperature", "of": {"carriers": "holes"}, "method": {"name": "Boltzmann equation at a constant relaxation time, on r²SCAN's bands with spin–orbit coupling", "program": "The DFT code and BoltzTraP2 26.3.1", "known_error": "In our tests on 18 doped crystals with gaps under 1 eV in r²SCAN, it missed 76 measured coefficients by 24 μV/K in the median, and nine in ten by under 100. Our checks add no k-points between the lines that a note describes, so a value can occasionally be off by several times what they show, above all where many bands cross near an edge, as in a supercell."}, "notes": ["Each mass is that of one parabolic band with as many holes and the same conductivity or Seebeck coefficient. Those are of the holes alone, and count the undoped crystal's own among them.", "While one sign of carrier conducts, the coefficient depends on how the relaxation time changes with energy, and not on its length. The second set of values has scattering in proportion to the density of states, which in doped crystals missed measurements by more, nearly always falling short, and sometimes had the wrong sign.", "The highest power factor is sought among the dopings of 10¹⁷ to 10²¹ per cm³ that give the coefficient the carriers' own sign, and leave the Fermi level within 0.5 eV of the gap.", "Doping only moves the Fermi level in the static crystal's bands, which is crude at 10²¹ per cm³. Phonon drag and polarons are left out, and whether the crystal can be so doped or so heated isn't calculated.", "The remaining notes are on the crystal's structure and ground state.", "r²SCAN puts Cu's and Ag's filled d levels too high, so such a compound's gap is typically 0.6 to 1.1 eV too narrow, and can close."], "caution": "Some of these results are doubtful; see the notes after them.", "structure": {"cell": {"a": 8.068, "b": 4.011, "c": 8.76, "beta": 103.18}, "sites": [["La", "2e", 0.1872, 0.25, 0.2431], ["Cu", "2e", 0.0754, 0.25, 0.577], ["Mg", "2e", 0.6607, 0.25, 0.1537], ["Se", "2e", 0.1022, 0.25, 0.8629], ["Se", "2e", 0.5688, 0.25, 0.8414], ["Se", "2e", 0.7611, 0.25, 0.478]], "relaxed_in": "r²SCAN", "starting_structure": "a calculated one from the Alexandria database"}, "values": {"net_doping_per_cm3": [1e+18, 1e+19, 1e+20, 1e+21], "seebeck_coefficient_microvolt_per_K": {"300 K": [588, 390, 198, 31], "600 K": [654, 455, 258, 69], "900 K": [444, 488, 294, 105]}, "seebeck_coefficient_with_scattering_by_density_of_states_microvolt_per_K": {"300 K": [542, 345, 165, 42], "600 K": [632, 435, 241, 55], "900 K": [-53, 454, 273, 75]}, "seebeck_coefficient_by_axis_microvolt_per_K": {"best conducting": {"300 K": [593, 395, 204, 32], "600 K": [656, 458, 260, 62], "900 K": [572, 487, 290, 92]}, "second": {"300 K": [558, 360, 164, -7], "600 K": [618, 421, 224, 143], "900 K": [-123, 478, 306, 200]}, "third": {"300 K": [515, 318, 130, 136], "600 K": [706, 512, 337, 194], "900 K": [-83, 610, 439, 213]}}, "conductivity_over_relaxation_time_1e18_per_ohm_m_s": {"300 K": [0.023, 0.23, 2.2, 16], "600 K": [0.019, 0.19, 1.9, 14], "900 K": [0.021, 0.17, 1.6, 13]}, "conductivity_over_relaxation_time_by_axis_1e18_per_ohm_m_s": {"best conducting": {"300 K": [0.061, 0.61, 5.9, 45], "600 K": [0.052, 0.52, 5.1, 40], "900 K": [0.052, 0.45, 4.4, 34]}, "second": {"300 K": [0.0082, 0.081, 0.73, 1.8], "600 K": [0.0051, 0.05, 0.47, 2.6], "900 K": [0.0094, 0.04, 0.38, 3.5]}, "third": {"300 K": [0.001, 0.0099, 0.073, 0.26], "600 K": [0.00066, 0.0065, 0.061, 0.74], "900 K": [0.0025, 0.0097, 0.096, 1.1]}}, "undoped_seebeck_coefficient_microvolt_per_K": {"600 K": -377, "900 K": -286}, "undoped_seebeck_coefficient_with_scattering_by_density_of_states_microvolt_per_K": {"600 K": -786, "900 K": -532}, "undoped_seebeck_coefficient_by_axis_microvolt_per_K": {"best conducting": {"600 K": 63, "900 K": 9}, "second": {"600 K": -822, "900 K": -597}, "third": {"600 K": -882, "900 K": -576}}, "undoped_conductivity_over_relaxation_time_1e18_per_ohm_m_s": {"600 K": 0.00044, "900 K": 0.018}, "undoped_conductivity_over_relaxation_time_by_axis_1e18_per_ohm_m_s": {"best conducting": {"600 K": 0.00067, "900 K": 0.027}, "second": {"600 K": 0.00051, "900 K": 0.021}, "third": {"600 K": 0.00014, "900 K": 0.0055}}, "undoped_carriers_of_each_sign_per_cm3": {"600 K": 6300000000000000.0, "900 K": 2.9e+17}, "fermi_level_below_the_valence_band_top_eV": {"300 K": [-0.11, -0.05, 0.02, 0.16], "600 K": [-0.28, -0.16, -0.04, 0.16], "900 K": [-0.46, -0.29, -0.1, 0.14]}, "conductivity_mass_in_electron_masses": {"300 K": [1.2, 1.2, 1.3, 1.8], "600 K": [1.5, 1.5, 1.5, 2.0], "900 K": [1.7, 1.7, 1.7, 2.2]}, "seebeck_mass_in_electron_masses": {"300 K": [2.1, 2.1, 2.0, 1.0], "600 K": [1.7, 1.7, 1.7, 1.2], "900 K": [1.5, 1.5, 1.5, 1.3]}, "highest_power_factor_over_relaxation_time_1e10_W_per_m_K2_s": {"300 K": 9.1, "600 K": 15, "900 K": 19}, "doping_at_that_power_factor_per_cm3": {"300 K": 2e+20, "600 K": 3e+20, "900 K": 4e+20}, "seebeck_coefficient_at_that_power_factor_microvolt_per_K": {"300 K": 165, "600 K": 180, "900 K": 183}, "gap_of_these_bands_eV": 0.99}, "ground_state": {"method": "r²SCAN", "program": "dft", "energy_above_hull_meV_per_atom": 12, "magnetic_order": "none"}, "notes_on_the_results": {"notes": ["The undoped crystal's own electrons and holes change the coefficient by 10 μV/K or more up to 10¹⁸ per cm³ at 900 K, and the second set's often at heavier doping and lower temperature too. Those values hang on the gap, and on giving electrons and holes the same relaxation time. r²SCAN usually makes a gap too narrow. HSE06 gives these bands a gap of 1.49 eV.", "The bands have a gap of 0.99 eV, against a gap of 1.00 eV without spin–orbit coupling. r²SCAN puts empty f bands too low and filled ones too high, so these results would be unreliable if the narrow f bands of La lay near a band edge, which this calculation doesn't tell.", "Within 0.3 eV of their top, the valence bands have maxima at Γ (one valley) and at Γ (one valley, 0.24 eV lower).", "The sums count the calculated bands' states within 1.2 eV of the band edges, with BoltzTraP2's limit on the Fermi function's argument (fd._FD_XMAX) set to 60. For the second set, our script finds the mean squared velocity at each energy in bins of 0.005 meV, on up to eight randomly shifted k-meshes.", "BoltzTraP2 interpolated the bands from 392 k-points that symmetry leaves distinct, and misses further points near the edges by about 1 meV. The crystal's lattice planes lie up to 8.5 Å apart, so each k-point near a band edge was put on a line of 12 across the zone, at right angles to those planes. As a check, the sums were repeated with lines of half as many, and with a Fourier series that is smoother from one line to the next, each time with other random shifts. That changes the given tables of Seebeck coefficients and conductivities by 2% or less, with a coefficient's size taken as at least 86 μV/K and at most 500.", "The undoped values hang on the gap, and the coefficient above all on the assumption that electrons and holes have the same relaxation time. At 600 K they hold only for a perfect crystal, since a real one's defects can outnumber so few carriers. At 300 K so few carriers cross the gap that they aren't given.", "The values without an axis are for grains of all orientations side by side. In so low a symmetry the axes are the conductivity's principal ones, which are found anew at each doping and temperature. It can conduct under 5% as well along the second and along the third as it does at best, so the coefficient there is of little use, and a few carriers of the other sign can set it."]}, "run_times": {"this_property": ["r²SCAN+SOC single point with band energies, 3 runs (12 atoms, 36 k-points): from 17 s (bands at 48 k-points) to 35 s (bands at 60 k-points) on 16 vCPUs, summing to 85 s.", "r²SCAN+SOC single point with band energies (12 atoms, 36 k-points, bands at 222 k-points): 96 s on 16 vCPUs (Intel Xeon).", "BoltzTraP2, band interpolation and Boltzmann transport, 3 runs (12 atoms, 9 bands): from 14 s (249 irreducible k-points) to 18 s (392 irreducible k-points) on 4 vCPUs (AMD EPYC), summing to 47 s.", "BoltzTraP2, band interpolation and search for valleys (12 atoms, 9 bands, 176 irreducible k-points): 3 s on 4 vCPUs (AMD EPYC).", "Together these used 52 vCPU-minutes."]}}